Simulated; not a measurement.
{"title": "Selective deposition: a molecule's loss from a full layer of aniline on amorphous TiO₂ with 4.1 OH per nm², by H₂O [water]", "notation": "A star marks what is bound to the surface. Where an atom or a bond is called the face's, it may be the layer's.", "scope": "Only a few sorts of loss were searched, and “the by-product” is whatever leaves the layer. No other isomer of what leaves was searched.", "series": [{"series": "Selective deposition: a molecule's loss from a layer of aniline on each surface, by H₂O [water]", "what_changes": "the surface"}, {"series": "Selective deposition: a molecule's loss from a layer of each inhibitor on amorphous TiO₂ with 4.1 OH per nm², by H₂O [water]", "what_changes": "the inhibitor"}, {"series": "Selective deposition: a molecule's loss from a layer of aniline on amorphous TiO₂ with 4.1 OH per nm², by each co-reactant", "what_changes": "the co-reactant"}], "method": {"slab": "The slab is a free film of fixed area, which a learned potential quenched from the melt and r²SCAN+rVV10 relaxed. Its lower part is held, and its back is bare. r²SCAN+rVV10 chose the places of three split water molecules on top, and found none of the potential's annealed forms lower. It carries a layer of C₆H₆N from aniline, held by N–Ti bonds, in place of some of the face's OH (aniline + OH* → C₆H₆N* + H₂O), with 4 in the cell, or 2.7 per nm². Learned potentials proposed that packing, and it's full by our own criterion. For each sort of loss up to three molecules were tried, from the half that the potential finds better held (or the nearest pairs, for a disulfide), and the easiest is given. A weaker one may go sooner, and the last ones later. For this record DFT relaxed all but the 47 held atoms of the slab's 161 (Ti₃₆C₂₄H₂₆N₄O₇₁), in a periodic cell of 13.00 by 13.00 Å at 120° (1.46 nm²) that is 30 Å high.", "dft": "Plane-wave PAW DFT, with a cutoff of 540 eV (around which the plane waves fade out), the Γ point alone, Gaussian smearing of 0.01 eV and a dipole correction. Each gas is one molecule in a box, at the same cutoff. Structures were converged on r²SCAN+rVV10's own forces, to 0.03 eV/Å unless a doubt says otherwise, by our optimiser, in which a learned potential only chooses the next point. Each energy is then a single point with a search for lower electronic states, magnetic ones included. The values in HSE06-D3(BJ), optB88-vdW and rev-vdW-DF2 are such single points on r²SCAN+rVV10's structures, and not those methods' own minima or saddles. ωB97M-V was run only where r²SCAN+rVV10 gives the slab a gap of over 1.2 eV in all the states concerned.", "search_for_poses": "The bound state is the lowest unreacted one that the searches for reactions met, so only places near the reacting sites were tried.", "search_for_reactions": "The sorts of reaction were chosen by rule, from the molecule's groups and the face's sites. Each was searched with the potential PET-MAD (PET-MAD-S 1.6, learned from r²SCAN without spin), with D3(BJ) added, from many docked starts at a few sites of each kind, by climbing from half-made bonds and by driving them. DFT followed the likeliest paths of the likeliest sorts, going by their tops and by how firmly their products are held. A product is its own path's, and a lower one may lie at another site. A saddle has a negative curvature in DFT, and was followed down on both sides. No barrier was searched for between the gas, the bound state and a path's own start. A lower path, or another reaction altogether, may exist.", "warnings": "The optimiser's points go through the program's interface for dynamics, which can warn of a trajectory's energy whenever the search jumps to an unrelated structure. A real change of electronic state at a given structure shows against its single point, and is then listed as a doubt.", "states": "All of these are r²SCAN+rVV10's, unless a key names another method. An atom's number is its place in the cell, and a bonded neighbour is any atom within about 1.3 times the sum of the covalent radii, which at a saddle can be a mere contact. Energies count from the surface before the step, with any arriving gas far away. An imaginary wavenumber is from DFT's curvature along a direction that the optimiser's model gave, so its size is a lower limit. A slab's gap and edges are those of the whole thin slab at its k-points, surface states and underside included, so they aren't the material's own. Where a molecule has no bound empty level, its LUMO is a state of its box. The dipole is the whole cell's, and is positive where its positive end is on top. Lists of vibrations hold the other atoms still, and so can give a smaller imaginary one. Positions are those of the molecule and the atoms that hold it, with the vacuum along +z."}, "known_errors": ["This method's transition states missed our check against measurements: r²SCAN+rVV10 put 18 of 19, mostly of small molecules on silicon and metals, lower against the gas than experiments do, and was off by 0.38 eV on average (76% of their mean size, or 3.7 decades in a rate at 250 °C), and rev-vdW-DF2 by 0.30 eV (59%). A second check judged r²SCAN+rVV10's mean errors by pass marks that we fixed beforehand. Its measurements are mostly of small molecules, and its desorptions mostly of weakly bound ones, near 200 K. The 55 free-energy barriers to desorption from metals were 22% off, mostly too high, which passes, but is no better than guessing one value for all (rev-vdW-DF2 was 30% off, mostly too low, and misses). Without Au and Ag r²SCAN+rVV10's error is 32%, which would miss. The 31 on bare oxides and graphite were 18% off, which passes (rev-vdW-DF2 was 29% off, and misses). The 20 prefactors of desorption were 1.5 decades off, mostly too high, which only just passes, but is no better than guessing one value for all. The 16 free-energy barriers to a first reaction on metals were 26% off, mostly too low, which misses (rev-vdW-DF2 was 26% off, mostly too low, and misses). The 14 free-energy barriers to a layer's decomposition on metals were 51% off, mostly too high, which misses, and is no better than guessing one value for all (rev-vdW-DF2 was 50% off, and misses). The worst was four times too high, in a perfect layer that left its fragments no free site, and 3 more layers gave no value. The 10 chances that a precursor reacts at a collision were 4.2 decades off, too high in 8, which misses, and is no better than guessing one value for all (rev-vdW-DF2 was 4.0 decades off, too high in 8, and misses). About half of those references are our estimates from the dose that saturates a face, whereas the calculation is for its best site. The 12 chances that H₂ or CH₄ reacts at a collision with a metal were 1.6 decades off, too high in 12, which passes (rev-vdW-DF2 was 1.0 decades off, too high in 10, and passes). The 43 full layers' densities were 27% off, which misses. On metals the outcome was right for 42 of 43 molecules that react on heating, and 18 of 27 that leave whole, which misses. Another 5 of its slowest cases hadn't ended. No rate was checked for a precursor of Mo, Ru or Hf, on a native oxide, or for any precursor on a layer.", "Outside the rates, energies are electronic ones, extrapolated to no smearing, with no zero-point, thermal or entropy terms and no spin–orbit coupling. They hold for this slab and coverage, and the slab's size wasn't varied for this case.", "The layer is one small, perfect patch, and its neighbours' rearranging adds noise to every energy. A molecule beside a gap, a step or an earlier loss may go much sooner. One that has made further bonds to the face or to its neighbours, which this layer leaves out, may go much later.", "These are calculated steps on ideal slabs, and no forecast of whether or where a film grows, even where the methods agree. A rule that we built on such steps called 22 of 50 published cases of selective deposition rightly (44%), where always saying “no selectivity” gets 25."], "doubts": ["Some of these results are doubtful; see the notes after them."], "binding": {"value": {"quantity": "adsorption energy, which is negative where it binds. With its sign turned it's the barrier to desorption, if none lies in the way of adsorption", "eV": {"r²SCAN+rVV10": -0.74, "HSE06-D3(BJ)": -0.62, "optB88-vdW": -0.69, "rev-vdW-DF2": -0.57}, "agreement": "The slab's 4 methods with dispersion agree on the sign, and span 0.17 eV, or 23% of r²SCAN+rVV10's value."}, "held_by": "1 hydrogen bond between its H and the face's O", "shortest_distances_Å": {"its H to the face's O": 1.91}, "states": {"the surface alone": {"bonded_neighbours_Å": {"Ti81": "O92 1.78, O91 1.80, O85 1.90, O42 2.02, O82 2.09", "Ti93": "O62 1.79, O74 1.84, O91 1.86, O53 1.93, O82 2.09"}, "bader_charges_e": {"Ti81": 2.28, "Ti93": 2.29}, "gap_eV": {"r²SCAN+rVV10": 1.13, "HSE06-D3(BJ)": 1.91}, "band_edges_from_the_vacuum_eV": {"r²SCAN+rVV10": {"highest_filled": -5.12, "lowest_empty": -3.99}, "HSE06-D3(BJ)": {"highest_filled": -5.51, "lowest_empty": -3.6}}, "dipole_e_Å": 0.78}, "the free molecule": {"bonded_neighbours_Å": {"O162": "H163 0.96, H164 0.96"}, "bader_charges_e": {"O162": -1.13}, "homo_lumo_gap_eV": {"r²SCAN+rVV10": 7.22, "HSE06-D3(BJ)": 7.97}}, "the bound molecule": {"bonded_neighbours_Å": {"Ti81": "O92 1.78, O91 1.84, O85 1.90, O42 2.05, O82 2.09", "Ti93": "O62 1.81, O74 1.87, O91 1.91, O53 1.93, O82 2.04", "O162": "H164 0.97, H163 0.97"}, "bader_charges_e": {"Ti81": 2.3, "Ti93": 2.29, "O162": -1.23, "sum over the atoms from the gas": 0.0}, "gap_eV": {"r²SCAN+rVV10": 1.14, "HSE06-D3(BJ)": 1.92}, "dipole_e_Å": 0.81}}, "vibrations": {"method": "r²SCAN+rVV10, harmonic, with imaginary wavenumbers written as negative", "moving_atoms": "H2O2", "zero_point_energy_less_the_reactants_eV": 0.1, "wavenumbers_per_cm": [3674, 3570, 1626, 643, 624, 534, 483, 431, 272, 212, 192, 136]}, "positions_Å": "O42 8.32 2.65 14.12; O53 4.65 5.59 12.35; O62 3.10 4.17 14.24; O74 4.24 6.71 14.54; Ti81 7.41 4.23 15.08; O82 6.31 3.98 13.32; O85 8.03 3.20 16.54; O91 5.96 5.23 15.60; O92 8.62 5.53 15.02; Ti93 4.73 4.95 14.17; O162 5.19 2.68 15.26; H163 5.22 1.95 14.62; H164 4.48 2.46 15.88"}, "reactions": [{"sort": "the group's replacement by the co-reactant", "equation": "C₆H₆N* + H₂O → aniline + OH*", "reacting_bonds": {"where_the_path's_search_began": "at a Ti atom bonded to one N and four O, for the second molecule that was tried", "bonds_to_form": ["H163–N110", "O162–Ti99"], "bonds_to_break": ["O162–H163"], "bonds_free_to_break_or_stay": ["N110–Ti99"]}, "outcome": "One saddle was found on the path.", "doubts": ["Some of these results are doubtful; see the notes after them."], "values": [{"quantity": "barrier, from the bound molecule to the highest saddle", "eV": {"r²SCAN+rVV10": 0.54, "HSE06-D3(BJ)": 0.55, "optB88-vdW": 0.52, "rev-vdW-DF2": 0.49}, "agreement": "The slab's 4 methods with dispersion span 0.06 eV, or 11% of r²SCAN+rVV10's value."}, {"quantity": "energy of the highest saddle, from the reactants apart", "eV": {"r²SCAN+rVV10": -0.2, "HSE06-D3(BJ)": -0.07, "optB88-vdW": -0.16, "rev-vdW-DF2": -0.08}, "agreement": "The slab's 4 methods with dispersion agree on the sign, and span 0.13 eV, or 65% of r²SCAN+rVV10's value."}, {"quantity": "reaction energy with all the products on the surface, from the reactants apart", "eV": {"r²SCAN+rVV10": -1.07, "HSE06-D3(BJ)": -0.96, "optB88-vdW": -1.05, "rev-vdW-DF2": -0.94}, "agreement": "The slab's 4 methods with dispersion agree on the sign, and span 0.13 eV, or 12% of r²SCAN+rVV10's value."}, {"quantity": "reaction energy with the by-product in the gas, from the reactants apart", "eV": {"r²SCAN+rVV10": -0.15, "HSE06-D3(BJ)": 0.0, "optB88-vdW": -0.06, "rev-vdW-DF2": -0.18}, "agreement": "The slab's 4 methods with dispersion span 0.18 eV, or 120% of r²SCAN+rVV10's value."}, {"quantity": "desorption energy of the by-product, which includes the surface's relaxation afterwards, with no barrier searched for", "eV": {"r²SCAN+rVV10": 0.92, "HSE06-D3(BJ)": 0.97, "optB88-vdW": 0.99, "rev-vdW-DF2": 0.76}, "agreement": "The slab's 4 methods with dispersion agree on the sign, and span 0.23 eV, or 25% of r²SCAN+rVV10's value."}], "states": [{"state": "the path's start", "is": "a minimum", "energy_eV": -0.52, "lengths_Å": {"H163–N110": 2.65, "O162–Ti99": 2.14, "O162–H163": 0.97, "N110–Ti99": 1.96}}, {"state": "the saddle", "is": "a saddle", "energy_eV": -0.2, "lengths_Å": {"H163–N110": 1.39, "O162–Ti99": 2.17, "O162–H163": 1.12, "N110–Ti99": 2.16}, "angles_deg": {"O162–H163–N110": 145, "Ti99–N110–H163": 72, "H163–O162–Ti99": 75, "N110–Ti99–O162": 67}, "imaginary_wavenumber_per_cm": 671, "bonded_neighbours_Å": {"Ti99": "O11 1.84, O88 1.84, O71 1.89, O162 2.17, O50 2.19, N110 2.16", "N110": "H117 1.02, C111 1.39, Ti99 2.16", "O162": "H164 0.97, H163 1.12, Ti99 2.17", "H163": "O162 1.12"}, "bader_charges_e": {"Ti99": 2.31, "N110": -1.28, "O162": -1.22, "H163": 0.59}, "gap_eV": {"r²SCAN+rVV10": 1.13, "HSE06-D3(BJ)": 1.95}, "dipole_e_Å": 0.82}, {"state": "the path's end", "is": "a minimum", "energy_eV": -1.07, "lengths_Å": {"H163–N110": 1.02, "O162–Ti99": 1.84, "O162–H163": 2.35, "N110–Ti99": 2.33}, "bonded_neighbours_Å": {"Ti99": "O162 1.84, O11 1.84, O88 1.87, O71 1.90, O50 2.45, N110 2.33", "N110": "H117 1.02, H163 1.02, C111 1.44, Ti99 2.33", "O162": "H164 0.96, Ti99 1.84", "H163": "N110 1.02"}, "bader_charges_e": {"Ti99": 2.33, "N110": -1.15, "O162": -1.14, "H163": 0.41}, "gap_eV": {"r²SCAN+rVV10": 1.3, "HSE06-D3(BJ)": 2.14}, "dipole_e_Å": 1.04}, {"state": "the surface after the step", "is": "a minimum", "lengths_Å": {"O162–Ti99": 1.82}, "bonded_neighbours_Å": {"Ti99": "O11 1.78, O162 1.82, O88 1.86, O71 1.90, O50 2.26", "O162": "H164 0.97, Ti99 1.82"}, "bader_charges_e": {"Ti99": 2.32, "O162": -1.15}, "gap_eV": {"r²SCAN+rVV10": 1.13, "HSE06-D3(BJ)": 1.95}, "band_edges_from_the_vacuum_eV": {"r²SCAN+rVV10": {"highest_filled": -5.12, "lowest_empty": -3.99}, "HSE06-D3(BJ)": {"highest_filled": -5.5, "lowest_empty": -3.55}}, "dipole_e_Å": 0.79}, {"state": "the leaving gas", "is": "a molecule of C₆H₇N", "lengths_Å": {"H163–N110": 1.01}, "bonded_neighbours_Å": {"N110": "H117 1.01, H163 1.01, C111 1.39", "H163": "N110 1.01"}, "bader_charges_e": {"N110": -1.15, "H163": 0.39}, "homo_lumo_gap_eV": {"r²SCAN+rVV10": 4.29, "HSE06-D3(BJ)": 5.05}}], "vibrations_at_its_top": {"method": "r²SCAN+rVV10, harmonic, with imaginary wavenumbers written as negative", "moving_atoms": "C6H8NO", "zero_point_energy_less_the_reactants_eV": -0.0, "wavenumbers_per_cm": [3762, 3490, 3179, 3163, 3158, 3149, 3142, 1789, 1630, 1610, 1524, 1505, 1484, 1375, 1365, 1274, 1217, 1198, 1174, 1100, 1048, 1012, 990, 976, 904, 856, 846, 769, 745, 718, 683, 643, 624, 587, 554, 543, 459, 432, 311, 283, 206, 171, 126, 108, 97, 44, 32, -641]}, "positions_Å": {"the saddle": "O11 -1.23 8.99 13.77; O50 0.58 6.97 13.94; O71 -1.60 6.86 15.45; O88 1.29 8.94 15.51; Ti99 -0.44 8.35 15.30; N110 -0.67 8.41 17.44; C111 -1.65 7.77 18.21; C112 -1.33 7.14 19.42; C113 -2.31 6.52 20.18; C114 -3.63 6.49 19.75; C115 -3.96 7.13 18.55; C116 -2.99 7.76 17.80; H117 0.24 8.38 17.90; H118 -0.29 7.14 19.75; H119 -2.03 6.03 21.11; H120 -4.39 5.99 20.33; H121 -4.98 7.12 18.19; H122 -3.27 8.26 16.88; O162 -1.13 10.28 16.02; H163 -1.02 9.65 16.95; H164 -2.05 10.50 15.85", "the surface after the step": "O11 -1.22 9.09 13.87; O50 0.50 6.92 13.86; O71 -1.64 6.89 15.57; O88 1.32 8.87 15.44; Ti99 -0.46 8.36 15.31; O162 -1.07 9.43 16.65; H164 -1.99 9.72 16.71"}, "notes_on_the_results": {"doubts": ["Another proposed path, which might be lower, came to nothing in DFT. It reacted in another way first."]}}], "rates": {"about": "Rates are by transition-state theory, from each named method's energies on r²SCAN+rVV10's structures, with a value for each temperature. The spread is the range of the methods' logarithms. rev-vdW-DF2 and optB88-vdW are close kin, so their agreement shows little. Gases are ideal, with their translation, rigid rotation, symmetry number and spin. Calculated vibrations are r²SCAN+rVV10's harmonic ones, of the whole molecule and of the surface's light atoms that it engages. A small imaginary one counts as real, and any under 50 cm⁻¹ is raised to that. Every site is taken to cover 0.2 nm², to match the calculated one, to ignore its neighbours and to trap each molecule that strikes it while it's empty. Desorption follows from that by detailed balance. “At once” marks a constant over kT/h, about 10¹³ s⁻¹, where this theory fails and no spread is given. A reaction's rate is how fast an unreacted site is converted for good, if that were its only reaction. A layer's group that leaves as a molecule counts as lost only once it's in the gas. The rate includes the wait for a molecule, so it can't exceed the collisions, and methods that all reach that limit may still differ on the barrier. Tunnelling, other conformers and a weakly bound molecule's free gliding are left out, so the spread isn't the whole error. These are single steps on an ideal face, and not rates of growth.", "celsius": [150, 250, 350, 450], "gas_pressure_Pa": 10, "log10_collisions_with_a_site_per_second": [4.8, 4.7, 4.7, 4.7], "the_whole_molecule": {"vibrations": "calculated", "entropy_of_adsorption_J_per_mol_K_at_250_C_and_1_bar": -146, "desorption": {"log10_prefactor_per_second_at_250_C": 16.2, "arrhenius_activation_energy_eV_at_250_C": {"r²SCAN+rVV10": 0.63, "rev-vdW-DF2": 0.47, "optB88-vdW": 0.58, "HSE06-D3(BJ)": 0.51}, "log10_rate_constant_per_second": {"r²SCAN+rVV10": [8.6, 10.1, 11.0, 11.7], "rev-vdW-DF2": [10.6, 11.7, 12.4, 12.9], "optB88-vdW": [9.2, 10.6, 11.5, 12.1], "HSE06-D3(BJ)": [10.0, 11.2, 12.0, 12.5], "spread": [2.0, 1.6, 1.4, 1.2]}}, "log10_share_of_sites_taken_if_it_did_not_react": {"r²SCAN+rVV10": [-3.8, -5.3, -6.3, -7.0], "rev-vdW-DF2": [-5.8, -6.9, -7.7, -8.2], "optB88-vdW": [-4.5, -5.8, -6.8, -7.4], "HSE06-D3(BJ)": [-5.3, -6.5, -7.3, -7.9], "spread": [2.0, 1.6, 1.4, 1.2]}}, "reactions": [{"equation": "C₆H₆N* + H₂O → aniline + OH*", "vibrations": "calculated", "over_its_transition_state_from_the_bound_molecule": {"log10_prefactor_per_second_at_250_C": 12.6, "arrhenius_activation_energy_eV_at_250_C": {"r²SCAN+rVV10": 0.44, "rev-vdW-DF2": 0.39, "optB88-vdW": 0.42, "HSE06-D3(BJ)": 0.45}, "log10_rate_constant_per_second": {"r²SCAN+rVV10": [7.3, 8.3, 9.0, 9.5], "rev-vdW-DF2": [7.9, 8.8, 9.4, 9.8], "optB88-vdW": [7.5, 8.5, 9.1, 9.6], "HSE06-D3(BJ)": [7.2, 8.2, 8.9, 9.4], "spread": [0.7, 0.6, 0.5, 0.4]}}, "log10_reverse_rate_constant_per_second": {"r²SCAN+rVV10": [3.8, 5.5, 6.7, 7.5], "rev-vdW-DF2": [4.0, 5.6, 6.8, 7.6], "optB88-vdW": [3.6, 5.3, 6.5, 7.4], "HSE06-D3(BJ)": [3.5, 5.2, 6.4, 7.3], "spread": [0.5, 0.4, 0.4, 0.3]}, "desorption_of_its_by_product": {"log10_prefactor_per_second_at_250_C": 18.1, "arrhenius_activation_energy_eV_at_250_C": {"r²SCAN+rVV10": 0.79, "rev-vdW-DF2": 0.63, "optB88-vdW": 0.86, "HSE06-D3(BJ)": 0.84}, "log10_rate_constant_per_second": {"r²SCAN+rVV10": [8.7, 10.5, 11.7, 12.6], "rev-vdW-DF2": [10.6, 12.1, 13.0, "at once"], "optB88-vdW": [7.8, 9.8, 11.1, 12.1], "HSE06-D3(BJ)": [8.1, 10.0, 11.3, 12.2], "spread": [2.8, 2.3, 1.9, null]}}, "log10_chance_that_a_colliding_molecule_reacts_before_it_leaves": {"r²SCAN+rVV10": [-1.3, -1.7, -2.0, -2.2], "rev-vdW-DF2": [-2.7, -2.9, -3.0, -3.0], "optB88-vdW": [-1.7, -2.1, -2.3, -2.5], "HSE06-D3(BJ)": [-2.9, -3.0, -3.1, -3.1], "spread": [1.6, 1.3, 1.1, 0.9]}, "log10_rate_per_site_per_second": {"r²SCAN+rVV10": [3.5, 3.0, 2.7, 2.5], "rev-vdW-DF2": [2.1, 1.8, 1.7, 1.6], "optB88-vdW": [3.1, 2.6, 2.4, 2.2], "HSE06-D3(BJ)": [1.9, 1.7, 1.6, 1.5], "spread": [1.6, 1.3, 1.1, 1.0]}}]}, "notes_on_the_results": {"doubts": ["This is one patch of 1.5 nm² of one glass, whose sites differ from each other and from other patches'. It has a hollow about 5 Å deep. In r²SCAN+rVV10 its three water molecules gain 1.35, 1.05 and 0.44 eV in turn, so the last is too weakly bound to stay even in moist air, and the second would probably desorb in a hot, dry reactor.", "The layer is crowded, in that its weakest molecule gains 0.3 eV less than a lone one in r²SCAN+rVV10. Any one molecule's loss can relieve that, so a fast loss may only thin the layer."]}, "run_times": ["r²SCAN+rVV10 relaxation, with the learned potential PET-MAD choosing the steps, 6 runs (150 to 164 atoms): 105 to 231 s each on 16 vCPUs (AMD EPYC, Intel Xeon).", "r²SCAN+rVV10 single point, with a search for lower electronic states, 9 runs (150 to 164 atoms): 257 to 366 s each on 16 vCPUs (AMD EPYC, Intel Xeon).", "r²SCAN+rVV10 relaxation of a molecule in the DFT code, with the learned potential PET-MAD choosing the steps, 2 runs (3 to 14 atoms): 14 to 70 s each on 8 vCPUs (AMD EPYC, Intel Xeon).", "r²SCAN+rVV10 single point of a molecule in the DFT code, with a search for lower electronic states, 2 runs (3 to 14 atoms): 15 to 77 s each on 8 vCPUs (AMD EPYC, Intel Xeon).", "search for the step's paths with the learned potential PET-MAD and D3(BJ) (164 atoms): 4,832 s on 32 vCPUs (AMD EPYC).", "r²SCAN+rVV10 search for saddles and their ends in the DFT code, with the learned potential PET-MAD choosing the steps (164 atoms): 2,488 s on 16 vCPUs (AMD EPYC).", "anneals by molecular dynamics, and relaxations with a learned potential, and not DFT (150 atoms): 61 s on one shared H100.", "rev-vdW-DF2 single point of a molecule in the DFT code, with a search for lower electronic states, 2 runs (3 to 14 atoms): 9 to 62 s each on 8 vCPUs (AMD EPYC).", "optB88-vdW single point of a molecule in the DFT code, with a search for lower electronic states, 2 runs (3 to 14 atoms): 16 to 59 s each on 8 vCPUs (AMD EPYC).", "HSE06-D3(BJ) single point of a molecule in the DFT code, with a search for lower electronic states, 2 runs (3 to 14 atoms): 10 to 83 s each on 8 vCPUs (AMD EPYC).", "rev-vdW-DF2 single point, with a search for lower electronic states (161 atoms): 157 s on 16 vCPUs (Intel Xeon).", "optB88-vdW single point, with a search for lower electronic states (161 atoms): 79 s on 16 vCPUs (AMD EPYC).", "HSE06-D3(BJ) single point, with a search for lower electronic states (161 atoms): 24 s on one H200.", "rev-vdW-DF2 single points on 4 structures in the DFT code, with a search for lower electronic states (164 atoms): 360 s on 16 vCPUs (AMD EPYC).", "optB88-vdW single points on 4 structures in the DFT code, with a search for lower electronic states (164 atoms): 386 s on 16 vCPUs (AMD EPYC).", "HSE06-D3(BJ) single points on 4 structures in the DFT code, with a search for lower electronic states (164 atoms): 76 s on one H200.", "r²SCAN+rVV10 force constants by finite differences in the DFT code, 8 runs (150 to 164 atoms): 140 to 1,597 s each on 16 vCPUs (AMD EPYC).", "r²SCAN+rVV10 force constants by finite differences in the DFT code, 2 runs (3 to 14 atoms): 57 to 918 s each on 8 vCPUs (AMD EPYC, Intel Xeon)."]}